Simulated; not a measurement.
{"material": "amorphous Zr₁O₁.₂₂N₀.₅₂ on 4H-SiC", "family": "amorphous insulators on GaN and silicon carbide", "design": {"channel": "4H-SiC", "host": "Zr", "guest": "Zr", "share": 0.3, "nitrogen": 0.3}, "what": "one periodic stack of partly crystallised Zr₁O₁.₂₂N₀.₅₂ and 4H-SiC(0001), with two interfaces", "formula": "Zr36C120H24N22O51Si120", "method": "Quenched from the melt with the learned potential PET-MAD, and partly relaxed in r²SCAN with the channel's inner planes held. The barriers use this stack's line-up, HSE06 edges for the channel, and dielectric-dependent PBE0 edges for the vibrating glass. The channel is two mirrored halves, whose backs are capped with hydrogen and face each other across a gap.", "check_against_measurements": {"summary": "Barriers for holes were compared with 18 photoemission values from three groups, mostly of simple oxides on GaN. A change of insulator within one group's values was 0.63 eV off, against 1.03 eV for predicting no change, but among the metal oxides alone it was hardly better than predicting no change. Barriers for electrons failed the same check (1.6 eV off, no better than no change), and oxynitrides, the interface's own dipole and the other properties are unchecked.", "properties": {"barrier for holes": {"bar": "missed, with an error in a change of 0.63 eV, where 0.5 was allowed and predicting no change gives 1.03", "least_change_taken_as_resolved": "0.65 eV"}}, "failed": {"barrier for electrons": "an error in a change of 1.63 eV, against a bar of 0.50 and 1.60 for predicting no change"}}, "known_limit": "Against 12 measured cases on GaN and SiC, ten of this method's conduction edges were within about 0.8 eV, as often high as low. MgO's was about 3 eV too low, and that of an oxide of Al and Ti 1.5 eV too high. So a change in the barrier for electrons between insulators was no better than predicting none.", "caveats": ["By our own rule, a cell is partly crystallised if its cations' strongest Bragg peak is over half a perfect crystal's. Glassy ones have 0.15 to 0.4 of it, and some lie between.", "The hybrid's gaps of these glasses can miss those of real films by about 2 eV either way. Silica's is 9.9 eV against a measured 8.9 (Afanas'ev and Stesmans, 2000), and MgO's barriers on GaN are 2.3 eV for holes and 0.1 for electrons, against a measured 1.2 and 2.8 (Supardan and colleagues, 2019)."], "quench_ps": 13.8, "partly_crystallised": true, "strongest_bragg_peak_of_the_cations": 0.722, "barriers_ev": {"electrons": -0.225, "holes": 1.029}, "r2scan_gap_at_one_k_point_ev": 2.404, "largest_force_left_ev_angstrom": 0.159, "structure_from_learned_potential": {"lattice_angstrom": [[9.228, 5.328, 0.0], [-9.228, 5.328, 0.0], [0.0, 0.0, 43.949]], "sites_fractional": [["Si", 0.0025, 0.5052, 0.6219], ["Si", 0.1682, 0.8339, 0.6226], ["Si", 0.0033, 0.0014, 0.624], ["Si", 0.1673, 0.3369, 0.6248], ["Si", 0.3381, 0.6677, 0.624], ["Si", 0.3361, 0.1667, 0.6235], ["Si", 0.5016, 0.4994, 0.6236], ["Si", 0.6725, 0.8352, 0.6257], ["Si", 0.5039, 0.9987, 0.6237], ["Si", 0.6675, 0.332, 0.623], ["Si", 0.8357, 0.6675, 0.6234], ["Si", 0.8376, 0.1703, 0.6254], ["C", 0.1713, 0.669, 0.6087], ["C", 0.3373, 0.0011, 0.6096], ["C", 0.1697, 0.1691, 0.6103], ["C", 0.3356, 0.5002, 0.6096], ["C", 0.5054, 0.8344, 0.6098], ["C", 0.5015, 0.3334, 0.6093], ["C", 0.6687, 0.6673, 0.6101], ["C", 0.8365, 0.0026, 0.6104], ["C", 0.6691, 0.1663, 0.6099], ["C", 0.8328, 0.5004, 0.6091], ["C", 0.0012, 0.8336, 0.6092], ["C", 0.0014, 0.3356, 0.6094], ["Si", 0.1678, 0.667, 0.5661], ["Si", 0.3341, 0.0001, 0.5663], ["Si", 0.167, 0.1672, 0.5668], ["Si", 0.3335, 0.4999, 0.5665], ["Si", 0.5013, 0.8336, 0.5666], ["Si", 0.4998, 0.3333, 0.5662], ["Si", 0.6668, 0.6669, 0.5666], ["Si", 0.8336, 0.0005, 0.567], ["Si", 0.6672, 0.1663, 0.5665], ["Si", 0.8329, 0.5, 0.566], ["Si", 0.9998, 0.8332, 0.5662], ["Si", 0.0001, 0.3333, 0.5665], ["C", 0.1667, 0.5, 0.5521], ["C", 0.3333, 0.8333, 0.5521], ["C", 0.1667, 1.0, 0.5521], ["C", 0.3333, 0.3333, 0.5521], ["C", 0.5, 0.6667, 0.5521], ["C", 0.5, 0.1667, 0.5521], ["C", 0.6667, 0.5, 0.5521], ["C", 0.8333, 0.8333, 0.5521], ["C", 0.6667, 1.0, 0.5521], ["C", 0.8333, 0.3333, 0.5521], ["C", 0.0, 0.6667, 0.5521], ["C", 0.0, 0.1667, 0.5521], ["Si", 0.1667, 0.5, 0.509], ["Si", 0.3333, 0.8333, 0.509], ["Si", 0.1667, 1.0, 0.509], ["Si", 0.3333, 0.3333, 0.509], ["Si", 0.5, 0.6667, 0.509], ["Si", 0.5, 0.1667, 0.509], ["Si", 0.6667, 0.5, 0.509], ["Si", 0.8333, 0.8333, 0.509], ["Si", 0.6667, 1.0, 0.509], ["Si", 0.8333, 0.3333, 0.509], ["Si", 0.0, 0.6667, 0.509], ["Si", 0.0, 0.1667, 0.509], ["C", 0.1667, 0.6667, 0.4946], ["C", 0.3333, 0.0, 0.4946], ["C", 0.1667, 0.1667, 0.4946], ["C", 0.3333, 0.5, 0.4946], ["C", 0.5, 0.8333, 0.4946], ["C", 0.5, 0.3333, 0.4946], ["C", 0.6667, 0.6667, 0.4946], ["C", 0.8333, 0.0, 0.4946], ["C", 0.6667, 0.1667, 0.4946], ["C", 0.8333, 0.5, 0.4946], ["C", 0.0, 0.8333, 0.4946], ["C", 0.0, 0.3333, 0.4946], ["Si", 0.1667, 0.6667, 0.4517], ["Si", 0.3333, 0.0, 0.4517], ["Si", 0.1667, 0.1667, 0.4517], ["Si", 0.3333, 0.5, 0.4517], ["Si", 0.5, 0.8333, 0.4517], ["Si", 0.5, 0.3333, 0.4517], ["Si", 0.6667, 0.6667, 0.4517], ["Si", 0.8333, 0.0, 0.4517], ["Si", 0.6667, 0.1667, 0.4517], ["Si", 0.8333, 0.5, 0.4517], ["Si", 0.0, 0.8333, 0.4517], ["Si", 0.0, 0.3333, 0.4517], ["C", 1.0, 0.5, 0.4375], ["C", 0.1667, 0.8333, 0.4375], ["C", 0.0, 0.0, 0.4375], ["C", 0.1667, 0.3333, 0.4375], ["C", 0.3333, 0.6667, 0.4375], ["C", 0.3333, 0.1667, 0.4375], ["C", 0.5, 0.5, 0.4375], ["C", 0.6667, 0.8333, 0.4375], ["C", 0.5, 1.0, 0.4375], ["C", 0.6667, 0.3333, 0.4375], ["C", 0.8333, 0.6667, 0.4375], ["C", 0.8333, 0.1667, 0.4375], ["Si", 1.0, 0.5, 0.3944], ["Si", 0.1667, 0.8333, 0.3944], ["Si", 0.0, 0.0, 0.3944], ["Si", 0.1667, 0.3333, 0.3944], ["Si", 0.3333, 0.6667, 0.3944], ["Si", 0.3333, 0.1667, 0.3944], ["Si", 0.5, 0.5, 0.3944], ["Si", 0.6667, 0.8333, 0.3944], ["Si", 0.5, 1.0, 0.3944], ["Si", 0.6667, 0.3333, 0.3944], ["Si", 0.8333, 0.6667, 0.3944], ["Si", 0.8333, 0.1667, 0.3944], ["C", 0.1667, 0.6667, 0.38], ["C", 0.3333, 0.0, 0.38], ["C", 0.1667, 0.1667, 0.38], ["C", 0.3333, 0.5, 0.38], ["C", 0.5, 0.8333, 0.38], ["C", 0.5, 0.3333, 0.38], ["C", 0.6667, 0.6667, 0.38], ["C", 0.8333, 0.0, 0.38], ["C", 0.6667, 0.1667, 0.38], ["C", 0.8333, 0.5, 0.38], ["C", 0.0, 0.8333, 0.38], ["C", 0.0, 0.3333, 0.38], ["H", 0.1667, 0.6667, 0.3557], ["H", 0.3333, 0.0, 0.3557], ["H", 0.1667, 0.1667, 0.3557], ["H", 0.3333, 0.5, 0.3557], ["H", 0.5, 0.8333, 0.3557], ["H", 0.5, 0.3333, 0.3557], ["H", 0.6667, 0.6667, 0.3557], ["H", 0.8333, 0.0, 0.3557], ["H", 0.6667, 0.1667, 0.3557], ["H", 0.8333, 0.5, 0.3557], ["H", 0.0, 0.8333, 0.3557], ["H", 0.0, 0.3333, 0.3557], ["Si", 0.0041, 0.5051, 0.0014], ["Si", 0.1656, 0.8366, 0.9987], ["Si", 0.9969, 0.9999, 0.0014], ["Si", 0.1658, 0.3327, 0.0004], ["Si", 0.3337, 0.6682, 0.0012], ["Si", 0.336, 0.1657, 0.0016], ["Si", 0.4995, 0.4988, 0.9982], ["Si", 0.6649, 0.8354, 0.9981], ["Si", 0.499, 0.0007, 0.9991], ["Si", 0.6732, 0.3375, 0.9991], ["Si", 0.8332, 0.6692, 0.0006], ["Si", 0.8312, 0.1671, 0.0006], ["C", 0.1686, 0.6709, 0.0144], ["C", 0.3332, 0.9987, 0.0144], ["C", 0.1676, 0.1669, 0.0145], ["C", 0.3338, 0.5001, 0.0139], ["C", 0.5003, 0.8354, 0.014], ["C", 0.5043, 0.3356, 0.0135], ["C", 0.6646, 0.6676, 0.0132], ["C", 0.8302, 0.0008, 0.0143], ["C", 0.6656, 0.1682, 0.0138], ["C", 0.8358, 0.503, 0.0145], ["C", 0.9997, 0.834, 0.0147], ["C", 0.9995, 0.3344, 0.0141], ["Si", 0.167, 0.6678, 0.0574], ["Si", 0.3331, 0.9991, 0.0573], ["Si", 0.1669, 0.1666, 0.0575], ["Si", 0.3339, 0.5001, 0.0571], ["Si", 0.5004, 0.8339, 0.0571], ["Si", 0.5014, 0.3342, 0.057], ["Si", 0.6659, 0.6669, 0.0567], ["Si", 0.8322, 0.9998, 0.0573], ["Si", 0.666, 0.167, 0.0571], ["Si", 0.8335, 0.5004, 0.0575], ["Si", 0.0, 0.8333, 0.0574], ["Si", 0.9999, 0.3333, 0.0574], ["C", 0.1667, 0.5, 0.0715], ["C", 0.3333, 0.8333, 0.0715], ["C", 0.1667, 1.0, 0.0715], ["C", 0.3333, 0.3333, 0.0715], ["C", 0.5, 0.6667, 0.0715], ["C", 0.5, 0.1667, 0.0715], ["C", 0.6667, 0.5, 0.0715], ["C", 0.8333, 0.8333, 0.0715], ["C", 0.6667, 1.0, 0.0715], ["C", 0.8333, 0.3333, 0.0715], ["C", 0.0, 0.6667, 0.0715], ["C", 0.0, 0.1667, 0.0715], ["Si", 0.1667, 0.5, 0.1146], ["Si", 0.3333, 0.8333, 0.1146], ["Si", 0.1667, 1.0, 0.1146], ["Si", 0.3333, 0.3333, 0.1146], ["Si", 0.5, 0.6667, 0.1146], ["Si", 0.5, 0.1667, 0.1146], ["Si", 0.6667, 0.5, 0.1146], ["Si", 0.8333, 0.8333, 0.1146], ["Si", 0.6667, 1.0, 0.1146], ["Si", 0.8333, 0.3333, 0.1146], ["Si", 0.0, 0.6667, 0.1146], ["Si", 0.0, 0.1667, 0.1146], ["C", 0.1667, 0.6667, 0.1289], ["C", 0.3333, 0.0, 0.1289], ["C", 0.1667, 0.1667, 0.1289], ["C", 0.3333, 0.5, 0.1289], ["C", 0.5, 0.8333, 0.1289], ["C", 0.5, 0.3333, 0.1289], ["C", 0.6667, 0.6667, 0.1289], ["C", 0.8333, 0.0, 0.1289], ["C", 0.6667, 0.1667, 0.1289], ["C", 0.8333, 0.5, 0.1289], ["C", 0.0, 0.8333, 0.1289], ["C", 0.0, 0.3333, 0.1289], ["Si", 0.1667, 0.6667, 0.1719], ["Si", 0.3333, 0.0, 0.1719], ["Si", 0.1667, 0.1667, 0.1719], ["Si", 0.3333, 0.5, 0.1719], ["Si", 0.5, 0.8333, 0.1719], ["Si", 0.5, 0.3333, 0.1719], ["Si", 0.6667, 0.6667, 0.1719], ["Si", 0.8333, 0.0, 0.1719], ["Si", 0.6667, 0.1667, 0.1719], ["Si", 0.8333, 0.5, 0.1719], ["Si", 0.0, 0.8333, 0.1719], ["Si", 0.0, 0.3333, 0.1719], ["C", 1.0, 0.5, 0.1861], ["C", 0.1667, 0.8333, 0.1861], ["C", 0.0, 0.0, 0.1861], ["C", 0.1667, 0.3333, 0.1861], ["C", 0.3333, 0.6667, 0.1861], ["C", 0.3333, 0.1667, 0.1861], ["C", 0.5, 0.5, 0.1861], ["C", 0.6667, 0.8333, 0.1861], ["C", 0.5, 1.0, 0.1861], ["C", 0.6667, 0.3333, 0.1861], ["C", 0.8333, 0.6667, 0.1861], ["C", 0.8333, 0.1667, 0.1861], ["Si", 1.0, 0.5, 0.2292], ["Si", 0.1667, 0.8333, 0.2292], ["Si", 0.0, 0.0, 0.2292], ["Si", 0.1667, 0.3333, 0.2292], ["Si", 0.3333, 0.6667, 0.2292], ["Si", 0.3333, 0.1667, 0.2292], ["Si", 0.5, 0.5, 0.2292], ["Si", 0.6667, 0.8333, 0.2292], ["Si", 0.5, 1.0, 0.2292], ["Si", 0.6667, 0.3333, 0.2292], ["Si", 0.8333, 0.6667, 0.2292], ["Si", 0.8333, 0.1667, 0.2292], ["C", 0.1667, 0.6667, 0.2435], ["C", 0.3333, 0.0, 0.2435], ["C", 0.1667, 0.1667, 0.2435], ["C", 0.3333, 0.5, 0.2435], ["C", 0.5, 0.8333, 0.2435], ["C", 0.5, 0.3333, 0.2435], ["C", 0.6667, 0.6667, 0.2435], ["C", 0.8333, 0.0, 0.2435], ["C", 0.6667, 0.1667, 0.2435], ["C", 0.8333, 0.5, 0.2435], ["C", 0.0, 0.8333, 0.2435], ["C", 0.0, 0.3333, 0.2435], ["H", 0.1667, 0.6667, 0.2679], ["H", 0.3333, 0.0, 0.2679], ["H", 0.1667, 0.1667, 0.2679], ["H", 0.3333, 0.5, 0.2679], ["H", 0.5, 0.8333, 0.2679], ["H", 0.5, 0.3333, 0.2679], ["H", 0.6667, 0.6667, 0.2679], ["H", 0.8333, 0.0, 0.2679], ["H", 0.6667, 0.1667, 0.2679], ["H", 0.8333, 0.5, 0.2679], ["H", 0.0, 0.8333, 0.2679], ["H", 0.0, 0.3333, 0.2679], ["O", 0.3139, 0.9663, 0.7805], ["Zr", 0.2839, 0.7907, 0.6885], ["Zr", 0.0223, 0.1403, 0.8816], ["Zr", 0.2952, 0.291, 0.9354], ["Zr", 0.4572, 0.9165, 0.7558], ["Zr", 0.7066, 0.0108, 0.9267], ["O", 0.9808, 0.99, 0.9648], ["Zr", 0.4644, 0.172, 0.7982], ["N", 0.1625, 0.8394, 0.9591], ["O", 0.7822, 0.2396, 0.8363], ["O", 0.9099, 0.7529, 0.845], ["Zr", 0.4954, 0.1486, 0.693], ["Zr", 0.3807, 0.0456, 0.9277], ["O", 0.1718, 0.0697, 0.9167], ["N", 0.7304, 0.4643, 0.8486], ["N", 0.8399, 0.1803, 0.6652], ["O", 0.0592, 0.5462, 0.8442], ["N", 0.4621, 0.1997, 0.8429], ["N", 0.6417, 0.3784, 0.7788], ["O", 0.1654, 0.3265, 0.9633], ["Zr", 0.7157, 0.7747, 0.7566], ["N", 0.4943, 0.4898, 0.958], ["N", 0.35, 0.9735, 0.7197], ["O", 0.502, 0.8217, 0.7171], ["O", 0.3409, 0.2318, 0.7755], ["N", 0.1609, 0.3425, 0.6641], ["O", 0.5058, 0.9973, 0.6623], ["O", 0.8746, 0.9471, 0.9038], ["O", 0.048, 0.5128, 0.9043], ["O", 0.6588, 0.327, 0.6606], ["Zr", 0.1494, 0.538, 0.7551], ["N", 0.1749, 0.1641, 0.7238], ["O", 0.5986, 0.1044, 0.78], ["Zr", 0.6374, 0.2363, 0.8671], ["O", 0.8317, 0.6689, 0.9629], ["N", 0.5159, 0.3297, 0.7121], ["Zr", 0.9944, 0.1421, 0.749], ["O", 0.8443, 0.7588, 0.7874], ["N", 0.1419, 0.0923, 0.8503], ["O", 0.3305, 0.6663, 0.9632], ["O", 0.4996, 0.0051, 0.9616], ["O", 0.602, 0.8334, 0.8967], ["O", 0.036, 0.3398, 0.7309], ["Zr", 0.7053, 0.0081, 0.6925], ["Zr", 0.502, 0.6575, 0.6902], ["Zr", 0.4974, 0.6677, 0.9345], ["O", 0.0159, 0.5128, 0.9634], ["N", 0.871, 0.6906, 0.905], ["Zr", 0.0021, 0.3699, 0.6853], ["O", 0.0469, 0.2994, 0.8513], ["O", 0.1708, 0.8346, 0.6597], ["N", 0.5661, 0.068, 0.9031], ["O", 0.7658, 0.3972, 0.9039], ["O", 0.8331, 0.426, 0.7167], ["O", 0.1945, 0.448, 0.7934], ["Zr", 0.3393, 0.2715, 0.8634], ["O", 0.6492, 0.1329, 0.7215], ["O", 0.5023, 0.495, 0.6618], ["Zr", 0.0099, 0.8768, 0.9329], ["O", 0.3465, 0.4452, 0.8422], ["Zr", 0.9957, 0.9459, 0.8214], ["Zr", 0.6947, 0.517, 0.9308], ["N", 0.682, 0.8354, 0.6655], ["Zr", 0.2066, 0.4975, 0.8701], ["Zr", 0.7157, 0.4919, 0.6936], ["Zr", 0.195, 0.0044, 0.7454], ["Zr", 0.4387, 0.8618, 0.8768], ["Zr", 0.9162, 0.5787, 0.8704], ["O", 0.005, 0.9906, 0.6609], ["O", 0.0518, 0.0284, 0.7785], ["Zr", 0.7451, 0.7582, 0.8766], ["O", 0.6186, 0.6754, 0.8375], ["N", 0.6506, 0.8387, 0.9588], ["Zr", 0.189, 0.6859, 0.9324], ["O", 0.7025, 0.3563, 0.9612], ["O", 0.3463, 0.1698, 0.6616], ["O", 0.8769, 0.1967, 0.9057], ["O", 0.3701, 0.4833, 0.7204], ["O", 0.1568, 0.6251, 0.7151], ["N", 0.8314, 0.9719, 0.7248], ["N", 0.3542, 0.6764, 0.6627], ["Zr", 0.8922, 0.8459, 0.6929], ["O", 0.0263, 0.8437, 0.7243], ["O", 0.5889, 0.5887, 0.9027], ["Zr", 0.7678, 0.3059, 0.7565], ["Zr", 0.8851, 0.3521, 0.9331], ["O", 0.8234, 0.172, 0.9627], ["Zr", 0.478, 0.4079, 0.7524], ["Zr", 0.7085, 0.5747, 0.8119], ["O", 0.3501, 0.6917, 0.8455], ["Zr", 0.2952, 0.3013, 0.6907], ["O", 0.8346, 0.665, 0.6617], ["O", 0.9994, 0.5169, 0.659], ["O", 0.4486, 0.2648, 0.9056], ["O", 0.8427, 0.9804, 0.8401], ["O", 0.62, 0.8753, 0.7809], ["O", 0.3451, 0.1639, 0.9644], ["Zr", 0.7159, 0.0414, 0.8126], ["O", 0.5457, 0.9906, 0.8406], ["N", 0.549, 0.5867, 0.7801], ["N", 0.6934, 0.6551, 0.7172], ["N", 0.2693, 0.8578, 0.9017], ["Zr", 0.4087, 0.6097, 0.8094], ["N", 0.2143, 0.3285, 0.8966], ["O", 0.3343, 0.7108, 0.7734], ["Zr", 0.9842, 0.3681, 0.8148], ["N", 0.8786, 0.1956, 0.7825], ["O", 0.3334, 0.6462, 0.9049], ["O", 0.9643, 0.4868, 0.7768]]}, "structure_after_r2scan": {"lattice_angstrom": [[9.228, 5.328, 0.0], [-9.228, 5.328, 0.0], [0.0, 0.0, 43.949]], "sites_fractional": [["Si", 0.9993, 0.5019, 0.6219], ["Si", 0.1657, 0.8306, 0.6227], ["Si", 0.9995, 0.9974, 0.6243], ["Si", 0.1637, 0.3334, 0.6248], ["Si", 0.335, 0.6646, 0.6238], ["Si", 0.332, 0.1633, 0.6233], ["Si", 0.4982, 0.4959, 0.6236], ["Si", 0.6687, 0.8317, 0.6256], ["Si", 0.5009, 0.9961, 0.6234], ["Si", 0.6635, 0.3285, 0.6232], ["Si", 0.832, 0.6633, 0.6239], ["Si", 0.834, 0.1671, 0.6254], ["C", 0.1682, 0.666, 0.6087], ["C", 0.3341, 0.9983, 0.6096], ["C", 0.1658, 0.1655, 0.6104], ["C", 0.3326, 0.4969, 0.6096], ["C", 0.5023, 0.8319, 0.6096], ["C", 0.4982, 0.3304, 0.6093], ["C", 0.6658, 0.6642, 0.6101], ["C", 0.8338, 0.9997, 0.6105], ["C", 0.6663, 0.164, 0.6098], ["C", 0.8298, 0.4972, 0.6092], ["C", 0.9985, 0.8305, 0.6096], ["C", 0.9986, 0.3329, 0.6094], ["Si", 0.1673, 0.6665, 0.5661], ["Si", 0.3337, 0.9997, 0.5663], ["Si", 0.1664, 0.1667, 0.5668], ["Si", 0.3329, 0.4992, 0.5666], ["Si", 0.5009, 0.8332, 0.5666], ["Si", 0.4995, 0.3329, 0.5663], ["Si", 0.6664, 0.6665, 0.5667], ["Si", 0.8331, 0.0, 0.5671], ["Si", 0.6668, 0.166, 0.5665], ["Si", 0.8323, 0.4995, 0.5662], ["Si", 0.9993, 0.8325, 0.5665], ["Si", 0.9997, 0.3328, 0.5665], ["C", 0.1667, 0.5, 0.5521], ["C", 0.3333, 0.8333, 0.5521], ["C", 0.1667, 1.0, 0.5521], ["C", 0.3333, 0.3333, 0.5521], ["C", 0.5, 0.6667, 0.5521], ["C", 0.5, 0.1667, 0.5521], ["C", 0.6667, 0.5, 0.5521], ["C", 0.8333, 0.8333, 0.5521], ["C", 0.6667, 1.0, 0.5521], ["C", 0.8333, 0.3333, 0.5521], ["C", 0.0, 0.6667, 0.5521], ["C", 0.0, 0.1667, 0.5521], ["Si", 0.1667, 0.5, 0.509], ["Si", 0.3333, 0.8333, 0.509], ["Si", 0.1667, 1.0, 0.509], ["Si", 0.3333, 0.3333, 0.509], ["Si", 0.5, 0.6667, 0.509], ["Si", 0.5, 0.1667, 0.509], ["Si", 0.6667, 0.5, 0.509], ["Si", 0.8333, 0.8333, 0.509], ["Si", 0.6667, 1.0, 0.509], ["Si", 0.8333, 0.3333, 0.509], ["Si", 0.0, 0.6667, 0.509], ["Si", 0.0, 0.1667, 0.509], ["C", 0.1667, 0.6667, 0.4946], ["C", 0.3333, 0.0, 0.4946], ["C", 0.1667, 0.1667, 0.4946], ["C", 0.3333, 0.5, 0.4946], ["C", 0.5, 0.8333, 0.4946], ["C", 0.5, 0.3333, 0.4946], ["C", 0.6667, 0.6667, 0.4946], ["C", 0.8333, 0.0, 0.4946], ["C", 0.6667, 0.1667, 0.4946], ["C", 0.8333, 0.5, 0.4946], ["C", 0.0, 0.8333, 0.4946], ["C", 0.0, 0.3333, 0.4946], ["Si", 0.1667, 0.6667, 0.4517], ["Si", 0.3333, 0.0, 0.4517], ["Si", 0.1667, 0.1667, 0.4517], ["Si", 0.3333, 0.5, 0.4517], ["Si", 0.5, 0.8333, 0.4517], ["Si", 0.5, 0.3333, 0.4517], ["Si", 0.6667, 0.6667, 0.4517], ["Si", 0.8333, 0.0, 0.4517], ["Si", 0.6667, 0.1667, 0.4517], ["Si", 0.8333, 0.5, 0.4517], ["Si", 0.0, 0.8333, 0.4517], ["Si", 0.0, 0.3333, 0.4517], ["C", 1.0, 0.5, 0.4375], ["C", 0.1667, 0.8333, 0.4375], ["C", 0.0, 0.0, 0.4375], ["C", 0.1667, 0.3333, 0.4375], ["C", 0.3333, 0.6667, 0.4375], ["C", 0.3333, 0.1667, 0.4375], ["C", 0.5, 0.5, 0.4375], ["C", 0.6667, 0.8333, 0.4375], ["C", 0.5, 1.0, 0.4375], ["C", 0.6667, 0.3333, 0.4375], ["C", 0.8333, 0.6667, 0.4375], ["C", 0.8333, 0.1667, 0.4375], ["Si", 1.0, 0.5, 0.3944], ["Si", 0.1667, 0.8333, 0.3944], ["Si", 0.0, 0.0, 0.3944], ["Si", 0.1667, 0.3333, 0.3944], ["Si", 0.3333, 0.6667, 0.3944], ["Si", 0.3333, 0.1667, 0.3944], ["Si", 0.5, 0.5, 0.3944], ["Si", 0.6667, 0.8333, 0.3944], ["Si", 0.5, 1.0, 0.3944], ["Si", 0.6667, 0.3333, 0.3944], ["Si", 0.8333, 0.6667, 0.3944], ["Si", 0.8333, 0.1667, 0.3944], ["C", 0.1667, 0.6667, 0.38], ["C", 0.3333, 0.0, 0.38], ["C", 0.1667, 0.1667, 0.38], ["C", 0.3333, 0.5, 0.38], ["C", 0.5, 0.8333, 0.38], ["C", 0.5, 0.3333, 0.38], ["C", 0.6667, 0.6667, 0.38], ["C", 0.8333, 0.0, 0.38], ["C", 0.6667, 0.1667, 0.38], ["C", 0.8333, 0.5, 0.38], ["C", 0.0, 0.8333, 0.38], ["C", 0.0, 0.3333, 0.38], ["H", 0.1667, 0.6667, 0.3557], ["H", 0.3333, 0.0, 0.3557], ["H", 0.1667, 0.1667, 0.3557], ["H", 0.3333, 0.5, 0.3557], ["H", 0.5, 0.8333, 0.3557], ["H", 0.5, 0.3333, 0.3557], ["H", 0.6667, 0.6667, 0.3557], ["H", 0.8333, 0.0, 0.3557], ["H", 0.6667, 0.1667, 0.3557], ["H", 0.8333, 0.5, 0.3557], ["H", 0.0, 0.8333, 0.3557], ["H", 0.0, 0.3333, 0.3557], ["Si", 0.004, 0.5044, 0.001], ["Si", 0.1655, 0.8371, 0.9983], ["Si", 0.9964, 0.0002, 0.0012], ["Si", 0.1665, 0.3324, 0.0001], ["Si", 0.3339, 0.668, 0.0011], ["Si", 0.3359, 0.166, 0.0013], ["Si", 0.5001, 0.4999, 0.998], ["Si", 0.6655, 0.8367, 0.9977], ["Si", 0.4975, 0.0012, 0.9993], ["Si", 0.6727, 0.3378, 0.9988], ["Si", 0.8335, 0.6698, 0.0004], ["Si", 0.8307, 0.1674, 0.0001], ["C", 0.1686, 0.6708, 0.014], ["C", 0.3322, 0.9993, 0.0145], ["C", 0.1674, 0.1666, 0.0143], ["C", 0.3338, 0.5003, 0.0138], ["C", 0.5001, 0.8355, 0.0138], ["C", 0.5038, 0.3359, 0.0133], ["C", 0.6653, 0.6686, 0.013], ["C", 0.8305, 0.0018, 0.0142], ["C", 0.6655, 0.1685, 0.0136], ["C", 0.8361, 0.5033, 0.0142], ["C", 0.9997, 0.8346, 0.0145], ["C", 0.9997, 0.3341, 0.0138], ["Si", 0.167, 0.6679, 0.0572], ["Si", 0.3327, 0.9992, 0.0572], ["Si", 0.1667, 0.1664, 0.0573], ["Si", 0.3338, 0.4999, 0.057], ["Si", 0.5004, 0.8339, 0.0569], ["Si", 0.5013, 0.3342, 0.0568], ["Si", 0.666, 0.6671, 0.0566], ["Si", 0.832, 0.9998, 0.0571], ["Si", 0.666, 0.1669, 0.0569], ["Si", 0.8336, 0.5004, 0.0572], ["Si", 0.0002, 0.8333, 0.0572], ["Si", 0.9999, 0.3332, 0.0571], ["C", 0.1667, 0.5, 0.0715], ["C", 0.3333, 0.8333, 0.0715], ["C", 0.1667, 1.0, 0.0715], ["C", 0.3333, 0.3333, 0.0715], ["C", 0.5, 0.6667, 0.0715], ["C", 0.5, 0.1667, 0.0715], ["C", 0.6667, 0.5, 0.0715], ["C", 0.8333, 0.8333, 0.0715], ["C", 0.6667, 1.0, 0.0715], ["C", 0.8333, 0.3333, 0.0715], ["C", 0.0, 0.6667, 0.0715], ["C", 0.0, 0.1667, 0.0715], ["Si", 0.1667, 0.5, 0.1146], ["Si", 0.3333, 0.8333, 0.1146], ["Si", 0.1667, 1.0, 0.1146], ["Si", 0.3333, 0.3333, 0.1146], ["Si", 0.5, 0.6667, 0.1146], ["Si", 0.5, 0.1667, 0.1146], ["Si", 0.6667, 0.5, 0.1146], ["Si", 0.8333, 0.8333, 0.1146], ["Si", 0.6667, 1.0, 0.1146], ["Si", 0.8333, 0.3333, 0.1146], ["Si", 0.0, 0.6667, 0.1146], ["Si", 0.0, 0.1667, 0.1146], ["C", 0.1667, 0.6667, 0.1289], ["C", 0.3333, 0.0, 0.1289], ["C", 0.1667, 0.1667, 0.1289], ["C", 0.3333, 0.5, 0.1289], ["C", 0.5, 0.8333, 0.1289], ["C", 0.5, 0.3333, 0.1289], ["C", 0.6667, 0.6667, 0.1289], ["C", 0.8333, 0.0, 0.1289], ["C", 0.6667, 0.1667, 0.1289], ["C", 0.8333, 0.5, 0.1289], ["C", 0.0, 0.8333, 0.1289], ["C", 0.0, 0.3333, 0.1289], ["Si", 0.1667, 0.6667, 0.1719], ["Si", 0.3333, 0.0, 0.1719], ["Si", 0.1667, 0.1667, 0.1719], ["Si", 0.3333, 0.5, 0.1719], ["Si", 0.5, 0.8333, 0.1719], ["Si", 0.5, 0.3333, 0.1719], ["Si", 0.6667, 0.6667, 0.1719], ["Si", 0.8333, 0.0, 0.1719], ["Si", 0.6667, 0.1667, 0.1719], ["Si", 0.8333, 0.5, 0.1719], ["Si", 0.0, 0.8333, 0.1719], ["Si", 0.0, 0.3333, 0.1719], ["C", 1.0, 0.5, 0.1861], ["C", 0.1667, 0.8333, 0.1861], ["C", 0.0, 0.0, 0.1861], ["C", 0.1667, 0.3333, 0.1861], ["C", 0.3333, 0.6667, 0.1861], ["C", 0.3333, 0.1667, 0.1861], ["C", 0.5, 0.5, 0.1861], ["C", 0.6667, 0.8333, 0.1861], ["C", 0.5, 1.0, 0.1861], ["C", 0.6667, 0.3333, 0.1861], ["C", 0.8333, 0.6667, 0.1861], ["C", 0.8333, 0.1667, 0.1861], ["Si", 1.0, 0.5, 0.2292], ["Si", 0.1667, 0.8333, 0.2292], ["Si", 0.0, 0.0, 0.2292], ["Si", 0.1667, 0.3333, 0.2292], ["Si", 0.3333, 0.6667, 0.2292], ["Si", 0.3333, 0.1667, 0.2292], ["Si", 0.5, 0.5, 0.2292], ["Si", 0.6667, 0.8333, 0.2292], ["Si", 0.5, 1.0, 0.2292], ["Si", 0.6667, 0.3333, 0.2292], ["Si", 0.8333, 0.6667, 0.2292], ["Si", 0.8333, 0.1667, 0.2292], ["C", 0.1667, 0.6667, 0.2435], ["C", 0.3333, 0.0, 0.2435], ["C", 0.1667, 0.1667, 0.2435], ["C", 0.3333, 0.5, 0.2435], ["C", 0.5, 0.8333, 0.2435], ["C", 0.5, 0.3333, 0.2435], ["C", 0.6667, 0.6667, 0.2435], ["C", 0.8333, 0.0, 0.2435], ["C", 0.6667, 0.1667, 0.2435], ["C", 0.8333, 0.5, 0.2435], ["C", 0.0, 0.8333, 0.2435], ["C", 0.0, 0.3333, 0.2435], ["H", 0.1667, 0.6667, 0.2679], ["H", 0.3333, 0.0, 0.2679], ["H", 0.1667, 0.1667, 0.2679], ["H", 0.3333, 0.5, 0.2679], ["H", 0.5, 0.8333, 0.2679], ["H", 0.5, 0.3333, 0.2679], ["H", 0.6667, 0.6667, 0.2679], ["H", 0.8333, 0.0, 0.2679], ["H", 0.6667, 0.1667, 0.2679], ["H", 0.8333, 0.5, 0.2679], ["H", 0.0, 0.8333, 0.2679], ["H", 0.0, 0.3333, 0.2679], ["O", 0.3047, 0.9454, 0.7802], ["Zr", 0.2679, 0.7688, 0.689], ["Zr", 0.0451, 0.1572, 0.8834], ["Zr", 0.3052, 0.2981, 0.9353], ["Zr", 0.4473, 0.9057, 0.7537], ["Zr", 0.7305, 0.0109, 0.9247], ["O", 0.9781, 0.99, 0.9646], ["Zr", 0.4612, 0.1473, 0.8012], ["N", 0.1626, 0.8408, 0.9585], ["O", 0.7827, 0.1879, 0.8439], ["O", 0.9615, 0.7723, 0.8484], ["Zr", 0.4805, 0.1347, 0.6926], ["Zr", 0.3909, 0.0511, 0.9278], ["O", 0.1661, 0.0789, 0.9167], ["N", 0.8163, 0.4442, 0.8402], ["N", 0.8347, 0.1759, 0.6651], ["O", 0.1019, 0.5703, 0.8436], ["N", 0.5215, 0.2851, 0.8385], ["N", 0.6191, 0.3381, 0.7764], ["O", 0.1712, 0.3259, 0.9629], ["Zr", 0.7132, 0.742, 0.7602], ["N", 0.4975, 0.4939, 0.9578], ["N", 0.3349, 0.9584, 0.7193], ["O", 0.4858, 0.8112, 0.7151], ["O", 0.3245, 0.1961, 0.7795], ["N", 0.1547, 0.3367, 0.6643], ["O", 0.5039, 0.9947, 0.6618], ["O", 0.8847, 0.9588, 0.9034], ["O", 0.0515, 0.5242, 0.9046], ["O", 0.65, 0.3201, 0.6608], ["Zr", 0.1269, 0.5155, 0.7561], ["N", 0.1761, 0.1644, 0.7275], ["O", 0.592, 0.0788, 0.78], ["Zr", 0.6492, 0.2393, 0.8668], ["O", 0.8338, 0.672, 0.9628], ["N", 0.5012, 0.3165, 0.7123], ["Zr", 0.9803, 0.1248, 0.7507], ["O", 0.8311, 0.699, 0.7878], ["N", 0.1602, 0.1105, 0.8496], ["O", 0.3334, 0.6659, 0.9629], ["O", 0.4908, 0.0041, 0.9622], ["O", 0.611, 0.8358, 0.8948], ["O", 0.0005, 0.3143, 0.7322], ["Zr", 0.7, 0.0023, 0.6917], ["Zr", 0.4954, 0.6489, 0.6907], ["Zr", 0.5009, 0.6718, 0.9336], ["O", 0.0174, 0.5113, 0.963], ["N", 0.8738, 0.6927, 0.9044], ["Zr", 0.9973, 0.366, 0.686], ["O", 0.0573, 0.3135, 0.853], ["O", 0.169, 0.8286, 0.6598], ["N", 0.5814, 0.0712, 0.9028], ["O", 0.768, 0.4032, 0.9019], ["O", 0.8181, 0.4123, 0.7171], ["O", 0.2005, 0.4402, 0.7892], ["Zr", 0.358, 0.2915, 0.8614], ["O", 0.6326, 0.115, 0.7216], ["O", 0.4954, 0.4886, 0.6618], ["Zr", 0.0112, 0.8805, 0.9328], ["O", 0.3523, 0.4556, 0.8396], ["Zr", 0.0093, 0.9449, 0.8236], ["Zr", 0.6999, 0.5226, 0.9306], ["N", 0.6753, 0.8288, 0.6654], ["Zr", 0.2346, 0.5123, 0.8674], ["Zr", 0.702, 0.4804, 0.6943], ["Zr", 0.1861, 0.9898, 0.7471], ["Zr", 0.4474, 0.8754, 0.8757], ["Zr", 0.953, 0.5961, 0.8701], ["O", 0.9984, 0.9855, 0.6615], ["O", 0.0231, 0.9922, 0.7783], ["Zr", 0.7533, 0.7582, 0.8756], ["O", 0.655, 0.6231, 0.8421], ["N", 0.654, 0.842, 0.958], ["Zr", 0.1946, 0.6893, 0.9327], ["O", 0.7019, 0.3575, 0.9608], ["O", 0.3364, 0.1627, 0.6615], ["O", 0.8985, 0.21, 0.9068], ["O", 0.3615, 0.471, 0.72], ["O", 0.1431, 0.5905, 0.7133], ["N", 0.8218, 0.9626, 0.7251], ["N", 0.3488, 0.669, 0.6625], ["Zr", 0.8829, 0.8376, 0.6933], ["O", 0.017, 0.8343, 0.7244], ["O", 0.5914, 0.5889, 0.9029], ["Zr", 0.7588, 0.2825, 0.7555], ["Zr", 0.8825, 0.354, 0.9329], ["O", 0.8235, 0.1731, 0.9623], ["Zr", 0.4417, 0.3711, 0.7534], ["Zr", 0.698, 0.5118, 0.8112], ["O", 0.3976, 0.7135, 0.8429], ["Zr", 0.2831, 0.2898, 0.6909], ["O", 0.8274, 0.6574, 0.6621], ["O", 0.9959, 0.5115, 0.659], ["O", 0.4522, 0.2576, 0.9041], ["O", 0.8309, 0.9439, 0.8386], ["O", 0.6014, 0.8344, 0.7849], ["O", 0.346, 0.1651, 0.9639], ["Zr", 0.7087, 0.0237, 0.8127], ["O", 0.5142, 0.0211, 0.839], ["N", 0.5382, 0.5553, 0.7805], ["N", 0.6871, 0.6487, 0.7171], ["N", 0.2776, 0.8657, 0.9011], ["Zr", 0.403, 0.6131, 0.8029], ["N", 0.2397, 0.3469, 0.8956], ["O", 0.3186, 0.6992, 0.7695], ["Zr", 0.9527, 0.3665, 0.8216], ["N", 0.8684, 0.1789, 0.7864], ["O", 0.341, 0.6584, 0.9038], ["O", 0.9449, 0.4643, 0.7784]]}, "definitions": "The barrier for holes is the channel's valence edge less the insulator's, and that for electrons is the insulator's conduction edge less the channel's. By our own rule, the glass's valence edge passes over one filled level for every 20 anions, which in oxides usually puts it 0.2 to 0.7 eV under the highest, and with nitrogen can put it further. Its conduction edge passes over up to as many empty levels that are spread over fewer than ten atoms.", "run_times": ["r²SCAN and HSE06 on the channel's crystal (8 atoms): 8 s on 16 vCPUs (Intel Xeon).", "melt, quench and vibrations of the glass with PET-MAD, 6 runs (104 atoms): 971 to 1,063 s each on 4 vCPUs (Intel Xeon).", "r²SCAN relaxation of the glass in the DFT code, 6 runs (104 atoms): 170 to 737 s each on 16 vCPUs (AMD EPYC, Intel Xeon).", "levels of the glass in the DFT code, once with HSE06 and twice with dielectric-dependent PBE0, 6 runs (104 atoms): 196 to 288 s each on 16 vCPUs (AMD EPYC).", "melt and quench of the insulator on the channel with PET-MAD, 10 runs (277 atoms): 1,264 to 1,665 s each on 16 vCPUs (AMD EPYC).", "r²SCAN relaxation of the stack in the DFT code, 10 runs (373 atoms): 171 to 679 s each on 16 vCPUs (AMD EPYC, Intel Xeon)."]}